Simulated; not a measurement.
{"formula": "NiPd4Au", "space_group": "Pmmm", "property": "plasma frequency and Fermi velocity", "method": {"name": "r²SCAN", "program": "The DFT code and BoltzTraP2 26.3.1", "known_error": "In our tests on 28 metals, its plasma frequencies missed the measured ones by 13% in the median and were mostly too high, most of all in the magnets Fe and FeSn, at 1.7 and 2.6 times the measured."}, "notes": ["BoltzTraP2 interpolated the bands from 969 irreducible k-points. The sums over the Fermi surface are at 300 K, without spin–orbit coupling. The plasma frequency is Drude's, unscreened. All electrons are taken to have one mean free path λ, which isn't calculated. Correlations that make electrons heavier are left out.", "These are the figures of the magnetic order that is given, and can change much with that order.", "The remaining notes are on the crystal's structure and ground state.", "r²SCAN can give a metal moments that are too large, or that the real one lacks, and can choose the wrong order."], "structure": {"cell": {"a": 2.772, "b": 3.861, "c": 8.325}, "sites": [["Ni", "1a", 0, 0, 0], ["Pd", "2q", 0, 0, 0.3197], ["Pd", "2t", 0.5, 0.5, 0.1564], ["Au", "1h", 0.5, 0.5, 0.5]], "relaxed_in": "r²SCAN", "starting_structure": "a calculated one from the Alexandria database"}, "values": {"plasma_frequency_eV": 5.29, "rms_fermi_velocity_1e5_m_per_s": 4.23, "resistivity_times_mean_free_path_1e-16_ohm_m2": 9.87, "lowest_plasma_frequency_eV": 4.9, "highest_plasma_frequency_eV": 5.88, "resistivity_times_mean_free_path_along_best_axis_1e-16_ohm_m2": 7.37, "resistivity_times_mean_free_path_along_worst_axis_1e-16_ohm_m2": 12.6, "spin_polarisation_of_current_percent": 31}, "ground_state": {"method": "r²SCAN", "program": "dft", "energy_above_hull_meV_per_atom": 39, "magnetic_order": "ferromagnetic"}, "notes_on_the_results": {"notes": ["The plasma frequency is 5.88 eV along a, 5.04 along b and 4.90 along c, with a root mean square of 5.29.", "The resistivity times λ is 7.37 × 10⁻¹⁶ Ω m² along a, 11.3 along b and 12.6 along c, with a harmonic mean of 9.87.", "The mean plasma frequency is 4.29 eV for the majority spin and 3.10 eV for the minority spin, which add in squares. In these sums the two spins have 0.14 and 0.74 states per eV and atom, with root-mean-square velocities of 8.50 and 2.71 × 10⁵ m/s. With one relaxation time, the current's spin polarisation is 31%, in favour of the majority spin."]}, "run_times": {"this_property": ["r²SCAN single point with band energies, 6 runs (6 atoms, 936 k-points, spin-polarised): from 20 s (bands at 150 k-points) to 24 s (bands at 320 k-points) on 16 vCPUs (AMD EPYC), summing to 2.2 min.", "BoltzTraP2, band interpolation and Boltzmann transport, 3 runs (6 atoms): from 30 s (18 bands, 150 irreducible k-points) to 36 s (21 bands, 969 irreducible k-points) on 4 vCPUs (AMD EPYC), summing to 97 s.", "Together these used 41 vCPU-minutes."]}}